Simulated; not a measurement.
{"formula": "Cu2CdGeTe3S", "space_group": "Cm", "property": "point defect", "of": {"defect": "Sb on Ge's site"}, "method": {"name": "HSE06 supercell at one k-point, with the atoms held where r²SCAN+rVV10 left them after a search in PBEsol, and corrected for its size", "program": "VASP 6.6.1, with our DFT code for the band gap and the permittivities, and pydefect 0.10.1 for the correction", "known_error": "Twenty donors' levels were 0.13 eV from measured ones on average, but the eight deeper than 0.1 eV were 0.3 off and the worst 1.2."}, "notes": ["Charges from +1 to −1 were calculated, in a supercell of 48 atoms whose images lie 11.0 Å apart. There, at one mean-value k-point, away from Γ, VASP relaxed eleven defect structures with PBEsol, and then, with r²SCAN+rVV10, the best at each charge that the defect held. A relaxation stops, often at its first step in the second functional, once it is predicted to gain under 4 meV more in the first or 8 meV in the second, and that gain is counted. One that runs out of steps may have up to 50 meV left. The size correction (after Kumagai and Oba) uses a static permittivity of 12.4 to 13.9 by axis, from our DFT code's perturbation theory with r²SCAN. That functional gives this crystal a direct gap of only 0.28 eV, so the permittivity is a rough one, from a coarse k-mesh that avoids the points of high symmetry.", "Only the nearest neighbours are listed, so longer bonds may be left out.", "The remaining notes are on the crystal's structure and ground state.", "The ground state's two gaps alone don't show whether spin–orbit coupling has inverted the bands.", "r²SCAN+rVV10 puts Cu's and Ag's filled d levels too high, so such a compound's gap is typically 0.6 to 1.1 eV too narrow, and can close."], "values": {"host_band_gap_eV": 0.76, "stable_charges": [1, 0], "transition_levels": [{"charges": "+1/0", "above_valence_band_eV": 0.59, "below_conduction_band_eV": 0.16}]}, "structure": {"cell": {"a": 8.445, "b": 8.477, "c": 7.086, "beta": 125.56}, "sites": [["Cu", "4b", 0, 0.2242, 0], ["Cd", "2a", 0.4713, 0, 0.4572], ["Ge", "2a", 0.0076, 0, 0.4664], ["Te", "2a", 0.6253, 0, 0.1921], ["Te", "4b", 0.1309, 0.2377, 0.7524], ["S", "2a", 0.0962, 0, 0.2144]], "relaxed_in": "r²SCAN+rVV10", "starting_structure": "a calculated one from the Open Quantum Materials Database"}, "ground_state": {"method": "r²SCAN+rVV10", "program": "our DFT code", "energy_above_hull_meV_per_atom": 34, "magnetic_order": "none"}, "notes_on_the_results": {"notes": ["VASP then ran HSE06 on three of the defect's structures and on the perfect cell, with the atoms held. Those are the states that were stable in r²SCAN or might become so, and the hybrid hasn't tested any other charge. The valence-band top is the perfect cell's highest level, moved by r²SCAN's step from its k-point to the true top, and the gap of 0.8 eV is HSE06's by our DFT code. These values leave out spin–orbit coupling, which narrows the ground state's gap by 0.08 eV.", "As the Fermi level rises through the gap, the defect's charge goes from +1 to 0. (+1/0) lies 0.59 eV above the valence-band top and 0.16 eV below the conduction-band bottom. No negative state was found to be stable in the gap (though the crossing (0/−1) lies only 0.09 eV inside the conduction band).", "Counting from the valence-band top, the study from r²SCAN+rVV10's energies, in the same gap, has (+1/0) at 0.55 eV.", "At a charge of +1, it has 1 S at 2.49 Å and 3 Te at 2.78 to 2.81 Å, where Ge had 1 S at 2.30 Å and 3 Te at 2.61 Å. At a charge of 0, with one unpaired electron and 63% of the atoms' spin on one S and three Te, it has 1 S at 2.59 Å and 3 Te at 2.85 to 2.89 Å, where Ge had 1 S at 2.30 Å and 3 Te at 2.61 Å."]}, "run_times": {"this_property": ["Our DFT code, r²SCAN single point, 2 runs (8 atoms): 8 s (48 k-points) and 20 s (200 k-points) on 4 vCPUs (AMD EPYC).", "Our DFT code, r²SCAN single point with band energies (8 atoms, 120 k-points, bands at 172 k-points): 15 s on 16 vCPUs (AMD EPYC).", "Our DFT code, r²SCAN single point with band energies, 2 runs (8 atoms): 13 s (120 k-points, bands at 10 k-points) and 16 s (100 k-points, bands at 4 k-points) on 4 vCPUs.", "Our DFT code, HSE06 single point with band energies, 2 runs (8 atoms, 75 k-points): 62 s (bands at 3 k-points) and 2.4 min (bands at 5 k-points) on 16 vCPUs.", "Our DFT code, HSE06 single point (8 atoms, 75 k-points): 70 s on 16 vCPUs (AMD EPYC).", "Our DFT code, r²SCAN DFPT permittivity and Born charges with their ground state (8 atoms, 45 k-points): 10 min on 4 vCPUs (Intel Xeon 6975P-C).", "Our DFT code, r²SCAN DFPT Γ-point phonons with their ground state (8 atoms, 45 k-points): 47 min on 4 vCPUs (Intel Xeon 6975P-C).", "pydefect, finite-size charge corrections, 12 runs: 2 to 3 s each on 4 vCPUs, summing to 30 s.", "Its runs, timed or not, include those on the perfect crystal, and the semilocal search for the defect's structures."]}}